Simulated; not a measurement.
{"formula": "Cu2CdSiTe2Se2", "space_group": "Fmm2", "property": "point defect", "of": {"defect": "Cd vacancy"}, "method": {"name": "r²SCAN+rVV10 supercell at one k-point, searched from several starting structures in PBEsol, corrected for its size, and set against HSE06's band edges", "program": "VASP 6.6.1, with our DFT code for the band edges and the permittivity, and pydefect 0.10.1 for the correction"}, "notes": ["Charges from +2 to −2 were calculated, in a supercell of 48 atoms whose images lie 11.0 Å apart. There, at one mean-value k-point, away from Γ, VASP relaxed eleven defect structures with PBEsol, and then, with r²SCAN+rVV10, the best at each charge that the defect held. A relaxation stops, often at its first step in the second functional, once it is predicted to gain under 4 meV more in the first or 8 meV in the second, and that gain is counted. One that runs out of steps may have up to 50 meV left. The size correction (after Kumagai and Oba) uses a static permittivity of 11.5 to 12.5 by axis.", "At a charge of 0 or above, the vacancy's holes can bond the anions around it in many ways. So further starting structures brought those anions together, or moved one towards the empty site. The most promising new structures, if any, were also relaxed in r²SCAN+rVV10, and count where it finds them clearly lower. A still lower one isn't ruled out.", "The remaining notes are on the crystal's structure and ground state.", "r²SCAN+rVV10 puts Cu's and Ag's filled d levels too high, so such a compound's gap is typically 0.6 to 1.1 eV too narrow, and can close."], "caution": "Some of these results are doubtful; see the notes after them.", "values": {"host_band_gap_eV": 1.18, "stable_charges": [0, -1, -2], "transition_levels": [{"charges": "0/-1", "above_valence_band_eV": 0.04, "below_conduction_band_eV": 1.14, "kind": "shallow acceptor"}, {"charges": "-1/-2", "above_valence_band_eV": 0.18, "below_conduction_band_eV": 1.0, "kind": "shallow acceptor"}], "formation_energy_with_fermi_level_at_valence_band_top_eV": {"0": 1.47, "-1": 1.51, "-2": 1.69}, "formation_energy_with_fermi_level_in_mid_gap_eV": 0.51, "growth_for_these_energies": {"favours_the_defect": "most", "chemical_potentials_from_elements_at_0_K_eV": {"Cd": -0.9}, "in_equilibrium_with": ["the phases into which the crystal would decompose, in its place", "solid CdTe from the Materials Project", "solid Cu₄Si from our own calculations", "solid Cu₇Te₄ from OQMD", "solid SiSe₂ (structure by analogy)", "solid Cd₄SiSe₆ from the Materials Project"]}}, "structure": {"cell": {"a": 8.347, "b": 8.419, "c": 11.27}, "sites": [["Cu", "8b", 0.25, 0.25, 0], ["Cd", "4a", 0, 0, 0.2271], ["Si", "4a", 0, 0, 0.7296], ["Te", "8c", 0, 0.2308, 0.8715], ["Se", "8d", 0.2215, 0, 0.6047]], "relaxed_in": "r²SCAN+rVV10", "starting_structure": "a calculated one from the Open Quantum Materials Database"}, "ground_state": {"method": "r²SCAN+rVV10", "program": "our DFT code", "energy_above_hull_meV_per_atom": 32, "magnetic_order": "none"}, "notes_on_the_results": {"notes": ["Aligned by the mean electrostatic potential, HSE06's valence-band top lies 0.47 eV below r²SCAN+rVV10's, and its conduction-band bottom 0.14 eV above r²SCAN+rVV10's, whose gap is 0.57 eV with the supercell's settings. These values leave out spin–orbit coupling, which narrows the ground state's gap by 0.09 eV. Unless it is said below, a deep level stays put while those edges move, so its depth changes by that edge's shift.", "The level (0/−1) is shallow: no deeper state of its hole was found by a search that began in PBEsol, and a hydrogen-like model with a calculated band mass of 0.48 free-electron masses binds it by roughly 0.044 eV. The level (−1/−2) is shallow: no deeper state of its hole was found by a search that began in PBEsol, and a hydrogen-like model with a calculated band mass of 0.48 free-electron masses binds it by roughly 0.18 eV.", "At a charge of −2, its 2 nearest Se (at first 2.70 Å away) move about 0.1 Å inwards, and its 2 nearest Te (at first 2.79 Å away) move about 0.35 Å inwards.", "These energies put the crystal 32 meV per atom above its competing phases of other formulas, so it is taken as level with them, which narrows the chemical potentials' range or fixes them.", "With the Fermi level less than 0.34 eV below the conduction-band bottom its energy is below zero, so it would form until it had pushed the Fermi level back."], "on_the_method": {"known_error": "This sort of defect wasn't checked systematically, but donors' levels deeper than 0.1 eV were 0.4 eV from measured ones on average, and anion vacancies' 0.6 eV; formation energies were 0.5 eV off for Schottky and Frenkel pairs, nearly all in halides, and a like calculation of neutral oxygen vacancies was 0.8 eV off."}}, "run_times": {"this_property": ["Our DFT code, r²SCAN single point, 2 runs (8 atoms): 12 s (4×4×4 k-mesh) and 23 s (200 k-points) on 4 vCPUs (AMD EPYC).", "Our DFT code, r²SCAN single point with band energies, 4 runs (8 atoms): from 16 s (5×5×5 k-mesh, bands at 4 k-points) to 46 s (128 k-points, bands at 110 k-points) on 4 vCPUs (AMD EPYC), summing to 99 s.", "Our DFT code, HSE06 single point with band energies (8 atoms, 75 k-points, bands at 1 k-point): 63 s on 16 vCPUs (AMD EPYC).", "Our DFT code, r²SCAN DFPT Γ-point phonons, permittivity and Born charges with their ground state (8 atoms, 200 k-points, further k-points of its own for the field's response): 97 s on 16 vCPUs (AMD EPYC).", "pydefect, finite-size charge corrections, 6 runs: 2 to 3 s each on 4 vCPUs (AMD EPYC), summing to 15 s.", "Its runs, timed or not, include those on the perfect crystal, and any on an element, but not those behind its hull of competing phases."]}}